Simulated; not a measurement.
{"formula": "Cd(NO3)(OH)·H2O", "space_group": "Pbca", "property": "Bader charges", "method": {"name": "r²SCAN+rVV10, with Bader's analysis of the density", "program": "our DFT code", "known_error": "In our tests on over 100 crystals, our DFT code's and VASP's mean charges of an element differed by 0.01 e in the median, and by about 0.3 e at most, in perchlorates, where our DFT code's match a calculation with all the electrons."}, "notes": ["Sites are numbered by element in the order of the structure's list, and are given only where an element's atoms differ by 0.05 e or more.", "A Bader charge is not an oxidation state: in a salt it's usually smaller, and in an alloy it also counts how the atoms share the space.", "Our own script averages the atoms' charges, and gives any maximum of the density on a bond between two like atoms of a non-metal or metalloid to those atoms.", "The remaining notes are on the crystal's structure and ground state.", "The gap in r²SCAN+rVV10 is typically 20 to 30% too narrow, by our tests."], "caution": "The crystal's structure or ground state is in some doubt; see the notes after the results.", "structure": {"cell": {"a": 6.786, "b": 13.317, "c": 8.894}, "sites": [["Cd", "8c", 0.2198, 0.2247, 0.0149], ["N", "8c", 0.176, 0.0839, 0.2627], ["H", "8c", -0.0205, 0.6068, 0.9429], ["H", "8c", 0.0313, 0.6633, 0.7379], ["H", "8c", 0.0714, 0.5845, 0.6077], ["O", "8c", 0.0116, 0.6737, 0.9084], ["O", "8c", 0.0433, 0.6555, 0.6237], ["O", "8c", 0.1443, 0.0545, 0.1304], ["O", "8c", 0.1388, 0.0315, 0.3726], ["O", "8c", 0.2497, 0.1715, 0.2783]], "relaxed_in": "r²SCAN+rVV10", "starting_structure": "a calculated one from the Materials Project"}, "values": {"mean_charges_e": {"Cd": 1.4, "N": 0.89, "H": 0.63, "O": -0.84}, "charges_of_unlike_sites_e": {"O1": -1.22, "O2": -1.26, "O3": -0.57, "O4": -0.51, "O5": -0.61}, "mean_basin_volumes_Å3": {"Cd": 14.7, "N": 5.7, "H": 1.8, "O": 14.9}}, "ground_state": {"method": "r²SCAN+rVV10", "program": "our DFT code", "energy_above_hull_meV_per_atom": 0, "magnetic_order": "none"}, "notes_on_the_results": {"notes": ["The remaining notes are on the crystal's structure and ground state.", "The crystal's relaxation moved far from the starting structure."]}, "run_times": {"this_property": ["Our DFT code, r²SCAN+rVV10 single point with Bader charges (80 atoms, 48 k-points): 42 s on 16 vCPUs (AMD EPYC)."]}}